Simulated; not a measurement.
{"formula": "LiH", "space_group": "Fm-3m", "property": "doping limits", "method": {"name": "r²SCAN supercells of the charged native defects, at one k-point, corrected for their size, and set against HSE06's band edges", "program": "VASP 6.6.1, with our DFT code for the band edges and the permittivity, and pydefect 0.10.1 for the correction", "known_error": "Where two crystals' limits differed by 0.75 eV or more, the one with the lower value had reached the higher measured carrier density in 26 of 26 p-type pairs, mostly against three oxides, and 36 of 47 n-type ones, and in wide gaps the limits can be too hopeful by 0.7 eV or more."}, "notes": ["A limit is the Fermi level at which the first of these native defects costs nothing, and says nothing of whether a dopant dissolves or is shallow.", "The remaining notes are on the crystal's structure and ground state.", "The gap in r²SCAN is typically 20 to 30% too narrow, by our tests."], "caution": "The crystal's structure or ground state is in some doubt; see the notes after the results.", "structure": {"cell": {"a": 4.005}, "sites": [["Li", "4a", 0, 0, 0], ["H", "4b", 0.5, 0.5, 0.5]], "relaxed_in": "r²SCAN", "starting_structure": "a measured one, of the deuterated compound, from the Crystallography Open Database"}, "values": {"host_band_gap_eV": 3.97, "p_type_limit_above_valence_band_eV": 1.98, "n_type_limit_below_conduction_band_eV": -0.06, "growth_for_these_limits": "the best for each doping"}, "ground_state": {"method": "r²SCAN", "program": "our DFT code", "energy_above_hull_meV_per_atom": 0, "magnetic_order": "none"}, "notes_on_the_results": {"notes": ["The limits are from vacancies of Li and H; interstitial Li and H; the antisite Li on H. Net charges are in brackets, with any spin. With its electrons paired, each is taken at its usual charges, or, if it has none, at growing charges of both signs, up to one that is too great for it, and beyond 4 only as far as its ions' full charges lead. Unpaired electrons are tried where one of those states has a level for them. A listed state needn't be the defect's stable one anywhere in the gap, and at a high charge may include carriers that the host traps beside it. The supercell has 96 atoms, and its images lie 9.8 Å apart. There, at one mean-value k-point, away from Γ, VASP relaxed 15 defect structures with PBEsol, and then, with r²SCAN, each defect's best at each charge that it held. A relaxation stops, often at its first step in the second functional, once it is predicted to gain under 4 meV more in the first or 8 meV in the second, and that gain is counted. One that runs out of steps may have up to 50 meV left. The size correction (after Kumagai and Oba) uses a static permittivity of 13.4.", "Aligned by the mean electrostatic potential, HSE06's valence-band top lies 0.40 eV below r²SCAN's, and its conduction-band bottom 0.07 eV below r²SCAN's, whose gap is 3.64 eV with the supercell's settings. The chemical potentials are bounded by the crystal's competing phases, calculated in our DFT code with r²SCAN at 0 K, and by H₂ at 1000 K and 1 bar, with free energies from CODATA and the NIST-JANAF tables. Any lower form of its own formula is ignored.", "p-type limit: 1.98 eV, counted from the valence-band top into the gap. With the Fermi level there, the H vacancy (+) costs nothing. This is in the growth that favours p-type doping most, with chemical potentials, counted from the elements at 0 K, of −0.23 eV for Li and −0.71 eV for H, in equilibrium with H₂ gas at 1000 K and 1 bar.", "In that growth, with the Fermi level at the valence-band top, the formation energies, in the order in which the donors would pin it, are −1.98 eV for the H vacancy (+), −2.27 eV for Li on H (2+), −0.94 eV for interstitial Li (+), −0.20 eV for Li on H (+, spin 1/2) and −0.20 eV for interstitial H (+). Around the H vacancy (+), its 6 nearest Li (at first 2.00 Å away) move about 0.2 Å outwards.", "n-type limit: −0.06 eV, counted from the conduction-band bottom into the gap, and so inside the band. Only with the Fermi level there would the Li vacancy (−) cost nothing. In a gap this wide, the error in that edge leaves it open whether n-type doping is hindered. This is in the growth that favours n-type doping most, with chemical potentials, counted from the elements at 0 K, of 0.00 eV for Li and −0.94 eV for H, in equilibrium with elemental Li.", "In that growth, with the Fermi level at the conduction-band bottom, the formation energies, in the order in which the acceptors would pin it, are 0.06 eV for the Li vacancy (−), 0.69 eV for the H vacancy (−) and 1.62 eV for interstitial H (−). Around the Li vacancy (−), its 6 nearest H (at first 2.00 Å away) move about 0.15 Å outwards.", "HSE06 often falls short in a gap this wide. DD-RSH-CAM, a hybrid whose exact exchange follows the crystal's screening in r²SCAN, puts the band edges 5.1 eV apart, by our DFT code and without spin–orbit coupling. With its edges in place of HSE06's, the same defects would give a p-type limit of 2.66 eV and an n-type limit of 0.39 eV. In our tests on four oxides and nitrides, published n-type limits lay within about 0.2 eV of DD-RSH-CAM's, and three p-type ones between the two hybrids'.", "Li on H (4+) and Li on H (3+) are left out, since each doesn't hold that charge here, and takes electrons from the valence band or from distant atoms. Li on H (2−) and Li on H (−) are left out, since each doesn't hold that charge here, and gives electrons to the conduction band or to distant atoms. Whether a defect holds a charge was tested only in PBEsol or r²SCAN, so a state that is left out might be held with the Fermi level between r²SCAN's band edge and HSE06's.", "The remaining notes are on the crystal's structure and ground state.", "Its volume ends 5% smaller than in the measured structure from which it began, which is beyond the usual error."]}, "run_times": {"this_property": ["Our DFT code, r²SCAN single point (2 atoms, 8×8×8 k-mesh): 3 s on 4 vCPUs (Intel Xeon).", "Our DFT code, HSE06 single point with band energies (2 atoms, 7×7×7 k-mesh, bands at 1 k-point): 3 s on 16 vCPUs (Intel Xeon).", "Our DFT code, r²SCAN single point with band energies (2 atoms, 10×10×10 k-mesh, bands at 4 k-points): 3 s on 4 vCPUs (Intel Xeon).", "Our DFT code, r²SCAN DFPT Γ-point phonons, permittivity and Born charges with their ground state (2 atoms, 8×8×8 k-mesh, 12×12×12 k-mesh for the density and further k-points of its own for the field's response): 8 s on 4 vCPUs (Intel Xeon).", "pydefect, finite-size charge corrections, 23 runs: 2 to 3 s each on 4 vCPUs, summing to 51 s.", "Our DFT code, r²SCAN DFPT permittivity and Born charges with their ground state (2 atoms, 8×8×8 k-mesh, 12×12×12 k-mesh for the density and further k-points of its own for the field's response): 8 s on 4 vCPUs (AMD EPYC).", "Our DFT code, RPA@r²SCAN dielectric matrix at one q-point with its ground state (2 atoms, 3×3×3 k-mesh, 144 empty bands, 150 eV screening cutoff): 1 s on 4 vCPUs (AMD EPYC).", "Our DFT code, DD-RSH-CAM single point (2 atoms, 7×7×7 k-mesh): 3 s on 16 vCPUs (Intel Xeon).", "Our DFT code, DD-RSH-CAM's screened stand-in single point with band energies (2 atoms, 7×7×7 k-mesh, bands at 1 k-point): 4 s on 16 vCPUs (Intel Xeon).", "Its runs, timed or not, include those on the perfect crystal, and any on an element, but not those behind its hull of competing phases."]}}